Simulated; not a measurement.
{"formula": "BaIn2Sn3", "space_group": "C2/m", "property": "optical response and colour of a metal", "method": {"name": "r²SCAN", "program": "dft", "known_error": "In our tests on 21 metals, its reflectance near 633 nm missed the measured one by 4 percentage points in the median, but by 19 to 28 in copper, TiN and AuAl₂, and in an earlier test by 38 in VN."}, "notes": ["The spectrum is that of independent particles, without local fields or spin–orbit coupling. The free electrons' damping isn't calculated, but taken as 0.1 eV. The transitions between bands are smeared by 0.1 eV, and their lifetimes, which would smooth peaks and dips, are left out.", "A reflectance is a flat surface's at normal incidence, and the colour is that of its mirror reflection in daylight. They and ε are means over polarisations. The film is free-standing and has that mean ε, and the sunlight is AM1.5G. The sphere is far smaller than the wavelength, and a value for a range is a mean over photon energy.", "The lowest plasmon is taken as the first energy at which ε₁ rises through zero with an ε₂ under 2, or under 5 if that zero is sharp. The strongest peak of energy loss can lie far higher. Over 8 eV ε₁ often grazes zero, so the plasmon can be many eV wide, and another zero could have counted. Its energy hasn't been tested against measurement.", "The remaining notes are on the crystal's structure and ground state.", "r²SCAN puts grey tin, the reference for Sn, about 0.1 eV per atom too far below white tin, the metal (against the real difference in Mehl et al., arXiv:2010.07168). So a metal's formation energy can be about 0.1 eV too high for each Sn atom, as our fit to measured intermetallics also finds, with a wide scatter. That changes its energy above the hull only where elemental Sn is a competing phase."], "structure": {"cell": {"a": 18.059, "b": 5.336, "c": 7.844, "beta": 105.46}, "sites": [["Ba", "4i", 0.1188, 0, 0.1863], ["In", "4i", 0.2317, 0, 0.6465], ["In", "4i", 0.4692, 0, 0.1721], ["Sn", "4i", 0.0606, 0, 0.6668], ["Sn", "4i", 0.2936, 0, 0.0408], ["Sn", "4i", 0.3634, 0, 0.4595]], "relaxed_in": "r²SCAN", "starting_structure": "a calculated one from the Alexandria database"}, "values": {"unscreened_plasma_energy_of_free_electrons_eV": 3.91, "least_unscreened_plasma_energy_over_polarisations_eV": 3.36, "polarisation_of_plasmon_and_onset": "in the direction in which the crystal conducts best", "lowest_plasmon_eV": 11.22, "interband_onset_eV": null, "reflectance_percent": {"450 nm": 68, "550 nm": 71, "633 nm": 71, "650 nm": 72}, "permittivity_at_633_nm": {"ε1": -17, "ε2": 29}, "interband_ε2": {"0.5 eV": 89, "0.75 eV": 72, "1 eV": 61, "1.25 eV": 54, "1.5 eV": 42, "2 eV": 27, "3 eV": 13, "5 eV": 3.5}, "plasmonic_quality_−ε1/ε2_at_633_nm": 0.6, "colour_CIELAB": {"L*": 87, "a*": 0, "b*": 2, "C*": 2}, "sunlight_absorbed_by_an_opaque_piece_percent": 29, "daylight_through_a_10_nm_film_percent": 16, "width_of_hyperbolic_range_eV": 0.0, "absorption_of_a_small_sphere_in_water_um2_per_um3": {"400 to 700 nm": 11, "700 to 1350 nm": 2.9}, "mean_interband_ε2_from_800_to_2500_nm": 62}, "ground_state": {"method": "r²SCAN", "program": "dft", "energy_above_hull_meV_per_atom": 89, "magnetic_order": "none"}, "notes_on_the_results": {"notes": ["The free electrons' plasma energy is 3.91 eV (4.2 along b, 4.1 at 6° from c and 3.4 nearly perpendicular to the bc plane). The plasmon is given for light polarised in the direction in which the crystal conducts best. With the transitions between bands, the lowest plasmon lies at 11.22 eV, where that polarisation's ε₁ rises through zero and ε₂, with the free electrons' part, is 0.28.", "For light polarised in the direction in which the crystal conducts best, the ε₂ of the transitions between bands is already over 1 at 0.3 eV, the lowest energy that is looked at, so no onset is given. A clear window, in which it stays under 1 just above the plasmon, is looked for only where the plasmon lies under 5 eV.", "At 633 nm, depending on the polarisation, the reflectance runs from 68 to 77%, a contrast of 9 points.", "The absorption of a small sphere of it in water has no strong, clear peak between 0.5 and 5 eV, but rises to 120 μm² per μm³ by 5 eV. The sphere's plasmon needs ε₁ near −3.5 and a small ε₂.", "From 0.59 eV to 1.16 eV, ε₁ is negative for one polarisation and positive for another. But to count as hyperbolic it has to be larger in size than ε₂ in both, and no such range is 0.05 eV wide. Within that stretch it comes nearest at 1.00 eV, where ε is −13 + 60i at 18° from c and 4.4 + 53i at 33° from a."]}, "run_times": {"this_property": ["r²SCAN single point with independent-particle optics (12 atoms, 200 k-points, 100-point k-mesh for the optics, 188 bands, k·p interpolation between the k-points): 49 s on 16 vCPUs (AMD EPYC)."]}}